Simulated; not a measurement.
{"material": "WC on diamond(001)", "family": "contacts to diamond", "design": {"semiconductor": "diamond", "face": "(001)", "contact": "WC", "termination": null}, "name": "WC on diamond(001)", "semiconductor": "diamond", "semiconductor_face": "(001)", "contact": "WC", "contact_structure": "WC type", "contact_space_group": "P-6m2", "spin": "none, so any magnetic order is left out", "terminating_element": null, "segregated_element": null, "method": "Periodic cells of alternating semiconductor and contact, each with two interfaces and its own orientation of the contact, which takes the strain. The learned potential PET-MAD chose each cell's endings and arrangement. Our DFT code then relaxed all but the semiconductor's middle in r²SCAN (PAW, 480 eV). A barrier joins r²SCAN's Fermi level to the bulk's HSE06 band edges through the electrostatic potential in that middle, with spin–orbit coupling in the valence edge. It and the interface energy are means of the cell's two interfaces. The interface energy is against the bulk semiconductor and the strained contact, whose strain energy is the learned potential's, at the chemical potentials given, which are in the middle of any range that is left free, and against the pure element for any added atoms. That with no reservoir has each cell at the potentials that favour it least, of those that the two crystals allow. A relaxation has settled once its forces are under 0.12 eV/Å and the next step promises under 0.03 eV, or once they are under 0.35 eV/Å and two steps have gained under 0.03 eV.", "check_against_measurements": {"summary": "This method failed its comparison with measurements on such contacts. Against published hole barriers of 38 contacts on bare or terminated diamond, it was 0.62 eV off (root mean square), and 0.31 eV too high on average. The difference between two contacts or terminations was 0.66 eV off, which ties with the 0.67 eV of predicting none. Compounds and interface energies are unchecked. That comparison came before terminated faces were made to keep their order, and a rerun of most of those cases was no better. The calculated gap is 5.30 eV, against a measured 5.47 (as quoted by Baumann and Nemanich, Journal of Applied Physics 83, 2072, 1998). So these values are this method's, and aren't known to be a real contact's.", "properties": {}}, "notes": ["every interface is clean and at 0 K; the search lets the outer 3 to 4 Å of each crystal mix, which for a reactive metal can take up most or all of the contact, as that may be only 11 Å thick", "the search is short and can miss the lowest arrangement, and the barriers have no image lowering or band bending", "the k-mesh is shifted to leave out the zone's centre, so states at a band's very edge aren't sampled; a negative barrier means that the Fermi level lies in the band, and its size is rough", "VASP supplied the band edges' small steps from the k-mesh to the true extrema, and the spin–orbit shift"], "electron_barrier_eV": 3.48, "hole_barrier_eV": 1.82, "hse06_band_gap_eV": 5.3, "interface_energy_J_per_m2": 4.8, "interface_energy_with_no_reservoir_J_per_m2": 4.8, "values_are": "means over the cells", "cells_without_a_result": 0, "barrier_standard_error_eV": 0.11, "barrier_standard_error_is": "from these cells' scatter", "chemical_potentials_against_the_elements_eV": {"C": 0.0, "W": -0.47}, "cells": [{"contact_face": "(0001)", "contact_strains_percent": [-0.2, -1.2], "area_angstrom2": 50.7, "formula": "C195W28", "electron_barrier_eV": 3.37, "hole_barrier_eV": 1.93, "interface_energy_J_per_m2": 4.79, "k_mesh": [6, 4, 1], "largest_force_eV_per_angstrom": 0.222, "relaxation_settled": true, "thickest_mixed_layer_angstrom": 0.0, "contact_atoms": 62, "contact_atoms_over_3.6_angstrom_from_the_semiconductors": 34, "structure_from_the_learned_potential": {"lattice_angstrom": [[-5.035, 0.0, 0.0], [-2.518, -10.071, 0.0], [0.008, -1.617, 30.435]], "species": ["C", "C", "C", "C", "C", "C", "C", "W", "W", "W", "W", "W", "W", "W", "C", "C", "C", "C", "C", "C", "C", "C", "C", "C", "C", "C", "C", "C", "C", "C", "C", "C", "C", "C", "C", "C", "C", "C", "C", "C", "C", "C", "C", "C", "C", "C", "C", "C", "C", "C", "C", "C", "C", "C", "C", "C", "C", "C", "C", "C", "C", "C", "C", "C", "C", "C", "C", "C", "C", "C", "C", "C", "C", "C", "C", "C", "C", "C", "C", "C", "C", "C", "C", "C", "C", "C", "C", "C", "C", "C", "C", "C", "C", "C", "C", "C", "C", "C", "C", "C", "C", "C", "C", "C", "C", "C", "C", "C", "C", "C", "C", "C", "C", "C", "C", "C", "C", "C", "C", "C", "C", "C", "C", "C", "C", "C", "C", "C", "C", "C", "C", "C", "C", "C", "C", "C", "C", "C", "C", "C", "C", "C", "C", "C", "C", "C", "C", "C", "C", "C", "C", "C", "C", "C", "C", "C", "C", "C", "C", "C", "C", "C", "C", "C", "C", "C", "C", "C", "C", "C", "C", "C", "C", "C", "C", "C", "C", "C", "C", "C", "C", "C", "C", "C", "C", "C", "C", "C", "W", "W", "W", "W", "W", "W", "W", "C", "C", "C", "C", "C", "C", "C", "W", "W", "W", "W", "W", "W", "W", "C", "C", "C", "C", "C", "C", "C", "W", "W", "W", "W", "W", "W", "W"], "cartesian_positions_angstrom": [[-1.251, -1.46, -11.998], [-3.809, -0.023, -11.993], [-3.788, -8.658, -11.966], [-6.333, -7.181, -11.883], [-3.812, -2.937, -11.905], [-1.31, -4.336, -11.842], [-3.832, -5.77, -11.827], [-2.926, -1.432, -10.602], [-5.456, -8.703, -10.541], [-0.406, -0.026, -10.546], [-2.967, -7.281, -10.488], [-5.463, -2.825, -10.492], [-5.524, -5.784, -10.322], [-3.017, -4.305, -10.273], [-3.792, -0.074, -9.316], [-6.361, -7.397, -9.242], [-3.819, -2.664, -9.233], [-1.371, -1.315, -8.988], [-3.895, -8.795, -8.966], [-3.861, -6.178, -8.919], [-1.342, -3.892, -8.901], [-1.275, -0.033, -8.091], [-3.789, -7.559, -8.071], [-1.28, -2.506, -8.049], [-3.701, -5.082, -8.016], [-6.22, -4.974, -7.983], [-3.802, -0.422, -7.921], [-6.317, -7.479, -7.9], [-3.806, -2.173, -7.883], [-4.977, -4.988, -7.155], [-2.475, -5.054, -7.146], [-5.042, -7.536, -7.14], [-2.541, -7.547, -7.133], [-0.03, -0.062, -7.132], [-2.528, -0.06, -7.128], [-2.525, -2.484, -7.102], [-5.064, -2.472, -7.1], [-2.527, -8.838, -6.262], [-5.05, -8.833, -6.264], [-5.008, -6.274, -6.228], [-2.513, -3.768, -6.241], [-5.016, -3.748, -6.238], [-2.508, -6.292, -6.216], [-5.09, -1.255, -6.181], [-2.484, -1.258, -6.176], [-6.297, -8.823, -5.362], [-3.787, -8.82, -5.356], [-6.285, -6.29, -5.343], [-1.25, -3.763, -5.346], [-3.767, -6.287, -5.336], [-3.768, -3.769, -5.344], [-3.789, -1.257, -5.328], [-1.262, -1.253, -5.293], [-6.293, -7.558, -4.462], [-6.294, -5.029, -4.454], [-3.776, -7.554, -4.457], [-6.3, -10.072, -4.456], [-3.773, -5.026, -4.448], [-3.78, -2.513, -4.45], [-3.777, -10.063, -4.437], [-1.254, -2.515, -4.435], [-5.036, -10.071, -3.561], [-5.036, -7.553, -3.561], [-5.036, -5.036, -3.561], [-2.518, -10.071, -3.561], [-2.518, -7.553, -3.561], [-2.518, -5.036, -3.561], [-2.518, -2.518, -3.561], [-5.036, -2.518, -3.561], [-5.036, -8.812, -2.67], [-5.036, -6.294, -2.67], [-5.036, -3.777, -2.67], [-2.518, -8.812, -2.67], [-2.518, -6.294, -2.67], [-2.518, -3.777, -2.67], [-2.518, -1.259, -2.67], [-5.036, -1.259, -2.67], [-1.259, -1.259, -1.78], [-3.777, -8.812, -1.78], [-3.777, -6.294, -1.78], [-3.777, -1.259, -1.78], [-6.294, -8.812, -1.78], [-6.294, -6.294, -1.78], [-1.259, -3.777, -1.78], [-3.777, -3.777, -1.78], [-3.777, -10.071, -0.89], [-3.777, -7.553, -0.89], [-3.777, -5.036, -0.89], [-3.777, 0.0, -0.89], [-6.294, -7.553, -0.89], [-6.294, -5.036, -0.89], [-1.259, -2.518, -0.89], [-3.777, -2.518, -0.89], [-5.036, -2.518, 0.0], [-2.518, -10.071, 0.0], [-2.518, -7.553, 0.0], [-2.518, -2.518, 0.0], [-5.036, -10.071, 0.0], [-5.036, -7.553, 0.0], [-5.036, -5.036, 0.0], [-2.518, -5.036, 0.0], [-5.036, -1.259, 0.89], [-2.518, -8.812, 0.89], [-2.518, -6.294, 0.89], [-2.518, -1.259, 0.89], [-5.036, -8.812, 0.89], [-5.036, -6.294, 0.89], [-5.036, -3.777, 0.89], [-2.518, -3.777, 0.89], [-3.777, -3.777, 1.78], [-3.777, -1.259, 1.78], [-6.294, -8.812, 1.78], [-1.259, -3.777, 1.78], [-1.259, -1.259, 1.78], [-3.777, -8.812, 1.78], [-3.777, -6.294, 1.78], [-6.294, -6.294, 1.78], [-3.777, -2.518, 2.67], [-6.294, -10.071, 2.67], [-6.294, -7.553, 2.67], [-1.259, -2.518, 2.67], [-3.777, -10.071, 2.67], [-3.777, -7.553, 2.67], [-3.777, -5.036, 2.67], [-1.259, -5.036, 2.67], [-2.518, -5.036, 3.561], [-2.518, -2.518, 3.561], [-5.036, -10.071, 3.561], [-5.036, -5.036, 3.561], [-5.036, -2.518, 3.561], [-2.518, -10.071, 3.561], [-2.518, -7.553, 3.561], [-5.036, -7.553, 3.561], [-2.517, -1.263, 4.442], [-5.044, -8.808, 4.448], [-2.524, -8.808, 4.451], [-5.03, -1.262, 4.441], [-2.514, -3.777, 4.451], [-5.031, -6.295, 4.456], [-5.038, -3.779, 4.455], [-2.52, -6.294, 4.456], [-1.256, -1.262, 5.318], [-6.302, -8.805, 5.345], [-1.258, -3.773, 5.351], [-3.791, -8.797, 5.334], [-3.773, -1.261, 5.334], [-6.291, -6.296, 5.348], [-3.773, -3.775, 5.334], [-3.776, -6.293, 5.357], [-1.27, 0.001, 6.18], [-6.31, -10.071, 6.21], [-1.253, -2.506, 6.241], [-3.77, -5.024, 6.236], [-6.304, -7.554, 6.254], [-3.771, -2.518, 6.232], [-6.283, -5.036, 6.241], [-3.79, -7.555, 6.259], [-0.06, 0.005, 7.073], [-2.492, 0.004, 7.068], [-2.512, -5.031, 7.11], [-2.517, -2.505, 7.134], [-5.011, -5.019, 7.124], [-5.016, -2.492, 7.127], [-2.53, -7.571, 7.157], [-5.056, -7.568, 7.156], [-2.54, -1.221, 7.988], [-5.074, -1.219, 7.989], [-5.05, -8.865, 8.022], [-2.557, -8.868, 8.026], [-2.541, -6.284, 8.029], [-2.47, -3.795, 8.043], [-5.04, -6.276, 8.041], [-4.976, -3.731, 8.048], [-3.816, -0.898, 8.775], [-6.319, -6.226, 8.803], [-6.322, -9.217, 8.815], [-1.18, -3.712, 8.882], [-3.698, -3.817, 8.916], [-1.296, -1.24, 8.94], [-3.788, -6.294, 8.975], [-3.802, -8.838, 8.991], [-1.344, -2.626, 9.794], [-3.853, -4.918, 9.821], [-3.888, -7.531, 9.869], [-1.37, -0.048, 9.885], [-3.816, -1.401, 10.125], [-6.359, -6.135, 10.148], [-6.309, -8.881, 10.213], [-3.013, -3.043, 11.168], [-5.517, -4.529, 11.229], [-0.422, -1.566, 11.38], [-2.961, -6.019, 11.398], [-2.918, -8.829, 11.447], [-5.451, -7.441, 11.446], [-2.921, -0.17, 11.494], [-3.826, -4.515, 12.738], [-1.302, -3.083, 12.732], [-3.8, -1.683, 12.789], [-6.331, -5.923, 12.801], [-3.785, -7.39, 12.882], [-6.321, -8.825, 12.894], [-1.241, -0.192, 12.884], [-5.474, -7.377, 14.274], [-2.964, -5.941, 14.238], [-5.482, -4.512, 14.186], [-2.947, -0.207, 14.263], [-2.952, -8.823, 14.278], [-2.96, -3.098, 14.172], [-0.437, -1.66, 14.21], [-6.324, -5.949, 15.683], [-3.806, -4.524, 15.648], [-1.28, -3.094, 15.624], [-6.312, -8.816, 15.701], [-3.803, -7.379, 15.709], [-3.791, -1.653, 15.638], [-1.272, -0.199, 15.672], [-5.481, -7.376, 17.162], [-2.962, -5.962, 17.151], [-5.474, -4.534, 17.096], [-2.952, -0.192, 17.086], [-2.961, -8.811, 17.13], [-2.949, -3.096, 17.05], [-0.432, -1.645, 17.06]]}, "structure_relaxed_in_r2scan": {"lattice_angstrom": [[-5.035, 0.0, 0.0], [-2.518, -10.071, 0.0], [0.001, -1.617, 30.431]], "species": ["C", "C", "C", "C", "C", "C", "C", "W", "W", "W", "W", "W", "W", "W", "C", "C", "C", "C", "C", "C", "C", "C", "C", "C", "C", "C", "C", "C", "C", "C", "C", "C", "C", "C", "C", "C", "C", "C", "C", "C", "C", "C", "C", "C", "C", "C", "C", "C", "C", "C", "C", "C", "C", "C", "C", "C", "C", "C", "C", "C", "C", "C", "C", "C", "C", "C", "C", "C", "C", "C", "C", "C", "C", "C", "C", "C", "C", "C", "C", "C", "C", "C", "C", "C", "C", "C", "C", "C", "C", "C", "C", "C", "C", "C", "C", "C", "C", "C", "C", "C", "C", "C", "C", "C", "C", "C", "C", "C", "C", "C", "C", "C", "C", "C", "C", "C", "C", "C", "C", "C", "C", "C", "C", "C", "C", "C", "C", "C", "C", "C", "C", "C", "C", "C", "C", "C", "C", "C", "C", "C", "C", "C", "C", "C", "C", "C", "C", "C", "C", "C", "C", "C", "C", "C", "C", "C", "C", "C", "C", "C", "C", "C", "C", "C", "C", "C", "C", "C", "C", "C", "C", "C", "C", "C", "C", "C", "C", "C", "C", "C", "C", "C", "C", "C", "C", "C", "C", "C", "W", "W", "W", "W", "W", "W", "W", "C", "C", "C", "C", "C", "C", "C", "W", "W", "W", "W", "W", "W", "W", "C", "C", "C", "C", "C", "C", "C", "W", "W", "W", "W", "W", "W", "W"], "cartesian_positions_angstrom": [[-1.254, -1.566, -11.971], [-3.8, -0.128, -11.958], [-3.793, -8.771, -11.974], [-6.333, -7.315, -11.93], [-3.814, -3.018, -11.91], [-1.314, -4.441, -11.896], [-3.822, -5.881, -11.904], [-2.915, -1.558, -10.573], [-5.443, -8.771, -10.538], [-0.393, -0.115, -10.54], [-2.953, -7.372, -10.526], [-5.47, -2.966, -10.471], [-5.459, -5.902, -10.476], [-3.006, -4.463, -10.409], [-3.778, -0.14, -9.345], [-6.385, -7.383, -9.279], [-3.846, -2.829, -9.214], [-1.361, -1.396, -8.997], [-3.879, -8.824, -8.997], [-3.88, -6.137, -9.0], [-1.35, -4.393, -9.184], [-1.265, -0.024, -8.086], [-3.782, -7.574, -8.101], [-1.249, -2.376, -7.948], [-3.733, -5.079, -8.026], [-6.274, -4.938, -7.932], [-3.789, -0.476, -7.932], [-6.312, -7.496, -7.94], [-3.8, -2.184, -7.88], [-5.002, -4.977, -7.159], [-2.506, -5.06, -7.14], [-5.038, -7.537, -7.173], [-2.536, -7.566, -7.154], [-0.016, -0.062, -7.142], [-2.522, -0.074, -7.144], [-2.516, -2.51, -7.11], [-5.049, -2.475, -7.076], [-2.52, -8.839, -6.266], [-5.045, -8.834, -6.28], [-5.016, -6.283, -6.248], [-2.52, -3.774, -6.237], [-5.026, -3.751, -6.223], [-2.523, -6.306, -6.229], [-5.08, -1.249, -6.166], [-2.476, -1.262, -6.18], [-6.296, -8.817, -5.368], [-3.783, -8.83, -5.367], [-6.289, -6.293, -5.356], [-1.26, -3.773, -5.342], [-3.774, -6.297, -5.343], [-3.772, -3.771, -5.34], [-3.777, -1.255, -5.326], [-1.263, -1.261, -5.29], [-6.291, -7.555, -4.463], [-6.293, -5.036, -4.456], [-3.779, -7.563, -4.461], [-6.293, -10.069, -4.452], [-3.777, -5.033, -4.452], [-3.774, -2.514, -4.446], [-3.78, -10.07, -4.439], [-1.26, -2.523, -4.433], [-5.036, -10.071, -3.561], [-5.036, -7.553, -3.561], [-5.036, -5.036, -3.561], [-2.518, -10.071, -3.561], [-2.518, -7.553, -3.561], [-2.518, -5.036, -3.561], [-2.518, -2.518, -3.561], [-5.036, -2.518, -3.561], [-5.036, -8.812, -2.67], [-5.036, -6.294, -2.67], [-5.036, -3.777, -2.67], [-2.518, -8.812, -2.67], [-2.518, -6.294, -2.67], [-2.518, -3.777, -2.67], [-2.518, -1.259, -2.67], [-5.036, -1.259, -2.67], [-1.259, -1.259, -1.78], [-3.777, -8.812, -1.78], [-3.777, -6.294, -1.78], [-3.777, -1.259, -1.78], [-6.294, -8.812, -1.78], [-6.294, -6.294, -1.78], [-1.259, -3.777, -1.78], [-3.777, -3.777, -1.78], [-3.777, -10.071, -0.89], [-3.777, -7.553, -0.89], [-3.777, -5.036, -0.89], [-3.777, 0.0, -0.89], [-6.294, -7.553, -0.89], [-6.294, -5.036, -0.89], [-1.259, -2.518, -0.89], [-3.777, -2.518, -0.89], [-5.036, -2.518, 0.0], [-2.518, -10.071, 0.0], [-2.518, -7.553, 0.0], [-2.518, -2.518, 0.0], [-5.036, -10.071, 0.0], [-5.036, -7.553, 0.0], [-5.036, -5.036, 0.0], [-2.518, -5.036, 0.0], [-5.036, -1.259, 0.89], [-2.518, -8.812, 0.89], [-2.518, -6.294, 0.89], [-2.518, -1.259, 0.89], [-5.036, -8.812, 0.89], [-5.036, -6.294, 0.89], [-5.036, -3.777, 0.89], [-2.518, -3.777, 0.89], [-3.777, -3.777, 1.78], [-3.777, -1.259, 1.78], [-6.294, -8.812, 1.78], [-1.259, -3.777, 1.78], [-1.259, -1.259, 1.78], [-3.777, -8.812, 1.78], [-3.777, -6.294, 1.78], [-6.294, -6.294, 1.78], [-3.777, -2.518, 2.67], [-6.294, -10.071, 2.67], [-6.294, -7.553, 2.67], [-1.259, -2.518, 2.67], [-3.777, -10.071, 2.67], [-3.777, -7.553, 2.67], [-3.777, -5.036, 2.67], [-1.259, -5.036, 2.67], [-2.518, -5.036, 3.561], [-2.518, -2.518, 3.561], [-5.036, -10.071, 3.561], [-5.036, -5.036, 3.561], [-5.036, -2.518, 3.561], [-2.518, -10.071, 3.561], [-2.518, -7.553, 3.561], [-5.036, -7.553, 3.561], [-2.517, -1.262, 4.441], [-5.041, -8.803, 4.445], [-2.518, -8.804, 4.448], [-5.033, -1.263, 4.442], [-2.517, -3.778, 4.454], [-5.039, -6.298, 4.46], [-5.038, -3.778, 4.453], [-2.518, -6.297, 4.462], [-1.258, -1.272, 5.319], [-6.295, -8.806, 5.342], [-1.259, -3.781, 5.349], [-3.783, -8.802, 5.325], [-3.773, -1.256, 5.33], [-6.292, -6.298, 5.362], [-3.778, -3.778, 5.341], [-3.782, -6.303, 5.354], [-1.261, -0.001, 6.167], [-6.294, -10.067, 6.21], [-1.257, -2.52, 6.236], [-3.779, -5.038, 6.238], [-6.299, -7.558, 6.265], [-3.773, -2.514, 6.226], [-6.291, -5.036, 6.255], [-3.785, -7.566, 6.26], [-0.046, 0.005, 7.05], [-2.472, -0.0, 7.062], [-2.529, -5.044, 7.123], [-2.523, -2.51, 7.124], [-5.018, -5.025, 7.146], [-5.022, -2.492, 7.115], [-2.524, -7.586, 7.16], [-5.046, -7.576, 7.173], [-2.512, -1.247, 7.995], [-5.048, -1.216, 7.966], [-5.038, -8.888, 8.034], [-2.535, -8.881, 8.031], [-2.536, -6.308, 8.044], [-2.503, -3.796, 8.029], [-5.039, -6.28, 8.07], [-5.002, -3.718, 8.054], [-3.797, -0.924, 8.766], [-6.315, -6.238, 8.836], [-6.306, -9.289, 8.823], [-1.24, -3.676, 8.826], [-3.73, -3.817, 8.919], [-1.249, -1.114, 8.837], [-3.78, -6.313, 8.994], [-3.782, -8.834, 8.978], [-1.349, -3.136, 10.077], [-3.878, -4.876, 9.894], [-3.879, -7.562, 9.89], [-1.36, -0.134, 9.886], [-3.845, -1.571, 10.1], [-6.385, -6.12, 10.174], [-6.294, -8.949, 10.234], [-3.004, -3.203, 11.301], [-5.458, -4.643, 11.372], [-0.432, -1.706, 11.357], [-2.953, -6.112, 11.423], [-2.91, -8.922, 11.43], [-5.443, -7.508, 11.432], [-2.913, -0.295, 11.459], [-3.822, -4.623, 12.799], [-1.312, -3.184, 12.787], [-3.812, -1.761, 12.792], [-6.334, -6.053, 12.831], [-3.795, -7.506, 12.871], [-6.316, -8.935, 12.847], [-1.25, -0.302, 12.855], [-5.479, -7.496, 14.263], [-2.969, -6.056, 14.246], [-5.494, -4.623, 14.227], [-2.955, -0.311, 14.246], [-2.957, -8.94, 14.25], [-2.972, -3.19, 14.208], [-0.447, -1.757, 14.213], [-6.326, -6.059, 15.673], [-3.808, -4.625, 15.659], [-1.289, -3.192, 15.644], [-6.314, -8.936, 15.673], [-3.806, -7.493, 15.68], [-3.799, -1.753, 15.642], [-1.283, -0.309, 15.658], [-5.493, -7.495, 17.107], [-2.974, -6.063, 17.112], [-5.484, -4.63, 17.098], [-2.959, -0.31, 17.068], [-2.967, -8.934, 17.092], [-2.957, -3.191, 17.061], [-0.44, -1.752, 17.067]]}}, {"contact_face": "(0001)", "contact_strains_percent": [3.7, -0.2], "area_angstrom2": 38.0, "formula": "C145W20", "electron_barrier_eV": 3.59, "hole_barrier_eV": 1.71, "interface_energy_J_per_m2": 4.81, "k_mesh": [6, 4, 1], "largest_force_eV_per_angstrom": 0.276, "relaxation_settled": true, "thickest_mixed_layer_angstrom": 0.0, "contact_atoms": 45, "contact_atoms_over_3.6_angstrom_from_the_semiconductors": 25, "structure_from_the_learned_potential": {"lattice_angstrom": [[-5.035, 0.0, 0.0], [-2.518, -7.553, 0.0], [0.015, 3.266, 30.2]], "species": ["C", "C", "C", "C", "C", "W", "W", "W", "W", "W", "C", "C", "C", "C", "C", "C", "C", "C", "C", "C", "C", "C", "C", "C", "C", "C", "C", "C", "C", "C", "C", "C", "C", "C", "C", "C", "C", "C", "C", "C", "C", "C", "C", "C", "C", "C", "C", "C", "C", "C", "C", "C", "C", "C", "C", "C", "C", "C", "C", "C", "C", "C", "C", "C", "C", "C", "C", "C", "C", "C", "C", "C", "C", "C", "C", "C", "C", "C", "C", "C", "C", "C", "C", "C", "C", "C", "C", "C", "C", "C", "C", "C", "C", "C", "C", "C", "C", "C", "C", "C", "C", "C", "C", "C", "C", "C", "C", "C", "C", "C", "C", "C", "C", "C", "C", "C", "C", "C", "C", "C", "C", "C", "C", "C", "C", "C", "C", "C", "C", "C", "C", "C", "C", "C", "C", "C", "C", "C", "C", "C", "W", "W", "W", "W", "W", "C", "C", "C", "C", "C", "W", "W", "W", "W", "W", "C", "C", "C", "C", "C", "W", "W", "W", "W", "W"], "cartesian_positions_angstrom": [[-1.307, -1.256, -11.929], [-3.865, -2.801, -11.862], [-6.382, -7.26, -11.856], [-6.399, -4.279, -11.799], [-3.881, -5.779, -11.793], [-2.981, -1.255, -10.548], [-5.516, -2.718, -10.456], [-3.0, -7.344, -10.452], [-3.069, -4.248, -10.246], [-5.587, -5.811, -10.245], [-3.837, -2.581, -9.245], [-6.354, -7.482, -9.245], [-1.399, -1.256, -8.974], [-3.892, -6.21, -8.903], [-1.376, -3.85, -8.9], [-1.282, -0.029, -8.06], [-1.286, -2.48, -8.057], [-3.714, -5.078, -8.041], [-6.231, -4.98, -8.034], [-3.816, -2.124, -7.882], [-3.812, -0.386, -7.882], [-4.99, -4.992, -7.175], [-2.478, -5.074, -7.174], [-2.531, -0.038, -7.111], [-2.534, -2.472, -7.11], [-5.074, -2.466, -7.1], [-0.036, -0.047, -7.103], [-2.52, -3.771, -6.264], [-5.032, -6.295, -6.261], [-2.507, -6.312, -6.25], [-5.027, -3.757, -6.25], [-5.1, -1.255, -6.172], [-2.486, -1.254, -6.176], [-3.774, -3.776, -5.356], [-3.775, -6.298, -5.358], [-6.289, -6.296, -5.356], [-6.297, -3.768, -5.358], [-3.786, -1.264, -5.324], [-1.272, -1.255, -5.284], [-3.774, -5.037, -4.464], [-6.297, -5.032, -4.465], [-3.776, -2.521, -4.448], [-3.772, -0.002, -4.451], [-1.26, -2.521, -4.435], [-3.78, -7.542, -4.434], [-5.036, -5.036, -3.561], [-5.036, -2.518, -3.561], [-2.518, -5.036, -3.561], [-2.518, -2.518, -3.561], [-2.518, 0.0, -3.561], [0.0, 0.0, -3.561], [-5.036, -3.777, -2.67], [-5.036, -1.259, -2.67], [-2.518, -3.777, -2.67], [-2.518, -1.259, -2.67], [-5.036, -6.294, -2.67], [-2.518, -6.294, -2.67], [-3.777, -6.294, -1.78], [-3.777, -3.777, -1.78], [-6.294, -6.294, -1.78], [-6.294, -3.777, -1.78], [-1.259, -1.259, -1.78], [-3.777, -1.259, -1.78], [-3.777, -5.036, -0.89], [-3.777, -2.518, -0.89], [-6.294, -5.036, -0.89], [-1.259, -2.518, -0.89], [-1.259, 0.0, -0.89], [-3.777, 0.0, -0.89], [-2.518, -7.553, 0.0], [-2.518, -5.036, 0.0], [-5.036, -7.553, 0.0], [-5.036, -5.036, 0.0], [-5.036, -2.518, 0.0], [-2.518, -2.518, 0.0], [-2.518, -6.294, 0.89], [-2.518, -3.777, 0.89], [-5.036, -6.294, 0.89], [-5.036, -3.777, 0.89], [-5.036, -1.259, 0.89], [-2.518, -1.259, 0.89], [-3.777, -1.259, 1.78], [-6.294, -6.294, 1.78], [-1.259, -1.259, 1.78], [-3.777, -6.294, 1.78], [-3.777, -3.777, 1.78], [-1.259, -3.777, 1.78], [-6.294, -7.553, 2.67], [-6.294, -5.036, 2.67], [-3.777, -7.553, 2.67], [-3.777, -5.036, 2.67], [-3.777, -2.518, 2.67], [-1.259, -2.518, 2.67], [-2.518, -2.518, 3.561], [-5.036, -7.553, 3.561], [-5.036, -2.518, 3.561], [-2.518, -7.553, 3.561], [-2.518, -5.036, 3.561], [-5.036, -5.036, 3.561], [-2.517, -3.783, 4.444], [-5.032, -1.253, 4.442], [-5.034, -3.78, 4.443], [-2.514, -1.253, 4.445], [-5.035, -6.296, 4.463], [-2.523, -6.295, 4.455], [-3.777, -3.786, 5.321], [-3.776, -1.245, 5.323], [-1.256, -3.78, 5.338], [-1.253, -1.259, 5.338], [-3.775, -6.302, 5.359], [-6.301, -6.298, 5.348], [-3.788, -2.516, 6.168], [-1.262, -2.52, 6.215], [-6.291, -5.042, 6.244], [-3.771, -7.561, 6.243], [-3.772, -5.03, 6.243], [-3.774, 0.001, 6.255], [-5.001, -2.52, 7.06], [-2.579, -2.515, 7.053], [-2.508, -5.025, 7.14], [-2.497, -0.019, 7.142], [-5.032, -5.039, 7.146], [-0.005, -0.001, 7.156], [-5.043, -3.737, 7.992], [-2.552, -3.727, 7.976], [-2.552, -1.309, 7.988], [-5.036, -1.308, 7.996], [-2.473, -6.254, 8.072], [-4.99, -6.335, 8.074], [-1.288, -1.646, 8.762], [-1.292, -3.388, 8.76], [-6.23, -6.347, 8.932], [-3.708, -6.254, 8.934], [-3.795, -3.751, 8.94], [-3.795, -1.297, 8.952], [-3.884, -5.115, 9.789], [-6.398, -7.482, 9.793], [-3.904, -2.526, 9.862], [-1.307, -1.199, 10.13], [-1.308, -3.846, 10.127], [-3.057, -7.082, 11.134], [-5.574, -5.514, 11.134], [-2.985, -1.058, 11.344], [-2.983, -3.988, 11.341], [-5.484, -2.524, 11.435], [-6.386, -7.047, 12.685], [-3.868, -5.548, 12.682], [-1.332, -0.973, 12.75], [-6.365, -4.07, 12.746], [-3.81, -2.52, 12.816], [-3.015, -7.042, 14.092], [-5.533, -5.559, 14.089], [-3.016, -4.045, 14.133], [-5.525, -2.52, 14.17], [-3.016, -0.998, 14.143], [-3.847, -5.547, 15.513], [-6.361, -4.03, 15.545], [-3.847, -2.515, 15.576], [-1.33, -1.009, 15.559], [-6.366, -7.053, 15.529], [-3.015, -7.066, 16.946], [-5.525, -5.545, 16.92], [-3.016, -4.019, 16.958], [-5.533, -2.506, 17.001], [-3.015, -1.022, 16.997]]}, "structure_relaxed_in_r2scan": {"lattice_angstrom": [[-5.035, 0.0, 0.0], [-2.518, -7.553, 0.0], [-0.001, 3.278, 30.221]], "species": ["C", "C", "C", "C", "C", "W", "W", "W", "W", "W", "C", "C", "C", "C", "C", "C", "C", "C", "C", "C", "C", "C", "C", "C", "C", "C", "C", "C", "C", "C", "C", "C", "C", "C", "C", "C", "C", "C", "C", "C", "C", "C", "C", "C", "C", "C", "C", "C", "C", "C", "C", "C", "C", "C", "C", "C", "C", "C", "C", "C", "C", "C", "C", "C", "C", "C", "C", "C", "C", "C", "C", "C", "C", "C", "C", "C", "C", "C", "C", "C", "C", "C", "C", "C", "C", "C", "C", "C", "C", "C", "C", "C", "C", "C", "C", "C", "C", "C", "C", "C", "C", "C", "C", "C", "C", "C", "C", "C", "C", "C", "C", "C", "C", "C", "C", "C", "C", "C", "C", "C", "C", "C", "C", "C", "C", "C", "C", "C", "C", "C", "C", "C", "C", "C", "C", "C", "C", "C", "C", "C", "W", "W", "W", "W", "W", "C", "C", "C", "C", "C", "W", "W", "W", "W", "W", "C", "C", "C", "C", "C", "W", "W", "W", "W", "W"], "cartesian_positions_angstrom": [[-1.324, -1.272, -11.915], [-3.891, -2.802, -11.86], [-6.409, -7.289, -11.856], [-6.431, -4.291, -11.833], [-3.912, -5.801, -11.832], [-2.999, -1.271, -10.555], [-5.536, -2.733, -10.444], [-3.017, -7.359, -10.446], [-3.079, -4.286, -10.347], [-5.591, -5.81, -10.347], [-3.855, -2.632, -9.27], [-6.373, -7.459, -9.272], [-1.404, -1.267, -9.001], [-3.915, -6.046, -9.032], [-1.397, -4.061, -9.048], [-1.258, -0.073, -8.056], [-1.253, -2.439, -8.048], [-3.743, -5.103, -7.999], [-6.263, -4.976, -7.995], [-3.804, -2.116, -7.899], [-3.803, -0.407, -7.897], [-5.011, -4.988, -7.169], [-2.495, -5.09, -7.166], [-2.52, -0.031, -7.133], [-2.519, -2.486, -7.137], [-5.055, -2.468, -7.107], [-0.022, -0.053, -7.112], [-2.515, -3.775, -6.268], [-5.034, -6.296, -6.261], [-2.508, -6.32, -6.248], [-5.028, -3.758, -6.248], [-5.089, -1.259, -6.167], [-2.472, -1.259, -6.185], [-3.771, -3.775, -5.362], [-3.773, -6.302, -5.358], [-6.291, -6.295, -5.358], [-6.294, -3.771, -5.36], [-3.779, -1.259, -5.323], [-1.264, -1.26, -5.285], [-3.777, -5.036, -4.463], [-6.295, -5.033, -4.461], [-3.772, -2.524, -4.451], [-3.771, 0.004, -4.45], [-1.262, -2.527, -4.436], [-3.78, -7.546, -4.435], [-5.036, -5.036, -3.561], [-5.036, -2.518, -3.561], [-2.518, -5.036, -3.561], [-2.518, -2.518, -3.561], [-2.518, 0.0, -3.561], [0.0, 0.0, -3.561], [-5.036, -3.777, -2.67], [-5.036, -1.259, -2.67], [-2.518, -3.777, -2.67], [-2.518, -1.259, -2.67], [-5.036, -6.294, -2.67], [-2.518, -6.294, -2.67], [-3.777, -6.294, -1.78], [-3.777, -3.777, -1.78], [-6.294, -6.294, -1.78], [-6.294, -3.777, -1.78], [-1.259, -1.259, -1.78], [-3.777, -1.259, -1.78], [-3.777, -5.036, -0.89], [-3.777, -2.518, -0.89], [-6.294, -5.036, -0.89], [-1.259, -2.518, -0.89], [-1.259, 0.0, -0.89], [-3.777, 0.0, -0.89], [-2.518, -7.553, 0.0], [-2.518, -5.036, 0.0], [-5.036, -7.553, 0.0], [-5.036, -5.036, 0.0], [-5.036, -2.518, 0.0], [-2.518, -2.518, 0.0], [-2.518, -6.294, 0.89], [-2.518, -3.777, 0.89], [-5.036, -6.294, 0.89], [-5.036, -3.777, 0.89], [-5.036, -1.259, 0.89], [-2.518, -1.259, 0.89], [-3.777, -1.259, 1.78], [-6.294, -6.294, 1.78], [-1.259, -1.259, 1.78], [-3.777, -6.294, 1.78], [-3.777, -3.777, 1.78], [-1.259, -3.777, 1.78], [-6.294, -7.553, 2.67], [-6.294, -5.036, 2.67], [-3.777, -7.553, 2.67], [-3.777, -5.036, 2.67], [-3.777, -2.518, 2.67], [-1.259, -2.518, 2.67], [-2.518, -2.518, 3.561], [-5.036, -7.553, 3.561], [-5.036, -2.518, 3.561], [-2.518, -7.553, 3.561], [-2.518, -5.036, 3.561], [-5.036, -5.036, 3.561], [-2.519, -3.783, 4.448], [-5.034, -1.253, 4.443], [-5.036, -3.782, 4.445], [-2.52, -1.253, 4.444], [-5.035, -6.295, 4.458], [-2.522, -6.294, 4.46], [-3.781, -3.785, 5.328], [-3.78, -1.252, 5.324], [-1.254, -3.778, 5.34], [-1.255, -1.253, 5.332], [-3.78, -6.292, 5.356], [-6.295, -6.296, 5.351], [-3.788, -2.517, 6.175], [-1.265, -2.512, 6.214], [-6.296, -5.035, 6.248], [-3.774, -7.557, 6.246], [-3.778, -5.03, 6.251], [-3.78, -0.006, 6.245], [-4.994, -2.518, 7.075], [-2.576, -2.512, 7.054], [-2.512, -5.009, 7.14], [-2.512, -0.029, 7.131], [-5.04, -5.034, 7.154], [-0.001, -0.008, 7.151], [-5.043, -3.747, 8.024], [-2.547, -3.719, 7.994], [-2.537, -1.31, 8.002], [-5.038, -1.291, 8.024], [-2.496, -6.247, 8.051], [-5.014, -6.352, 8.051], [-1.285, -1.668, 8.787], [-1.294, -3.372, 8.783], [-6.265, -6.359, 8.883], [-3.746, -6.23, 8.881], [-3.778, -3.694, 8.936], [-3.775, -1.333, 8.941], [-3.916, -5.314, 9.934], [-6.435, -7.294, 9.924], [-3.924, -2.52, 9.888], [-1.34, -1.159, 10.16], [-1.339, -3.884, 10.156], [-3.075, -7.063, 11.235], [-5.598, -5.538, 11.235], [-3.02, -1.059, 11.335], [-3.02, -3.986, 11.328], [-5.518, -2.524, 11.442], [-6.433, -7.056, 12.72], [-3.913, -5.545, 12.718], [-1.374, -0.991, 12.746], [-6.41, -4.058, 12.741], [-3.844, -2.522, 12.804], [-3.065, -7.048, 14.12], [-5.58, -5.55, 14.113], [-3.056, -4.044, 14.139], [-5.567, -2.519, 14.181], [-3.055, -1.004, 14.148], [-3.887, -5.546, 15.535], [-6.4, -4.031, 15.553], [-3.887, -2.513, 15.571], [-1.37, -1.008, 15.564], [-6.405, -7.052, 15.546], [-3.056, -7.064, 16.963], [-5.566, -5.545, 16.925], [-3.056, -4.023, 16.967], [-5.58, -2.516, 16.995], [-3.064, -1.018, 16.989]]}}], "run_times": ["structure search with the learned potential PET-MAD, 5 runs (143 to 223 atoms): 570 to 989 s each on 16 vCPUs (Intel Xeon).", "r²SCAN relaxation in our DFT code, 2 runs (165 to 223 atoms): 283 to 520 s each on 16 vCPUs (AMD EPYC).", "r²SCAN single point in our DFT code (223 atoms): 655 s on 16 vCPUs (Intel Xeon).", "r²SCAN single point in our DFT code (165 atoms): 85 s on 16 vCPUs (AMD EPYC)."]}